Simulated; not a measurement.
{"formula": "BaSr3O4", "space_group": "Cmmm", "property": "doping limits", "method": {"name": "r²SCAN supercells of the charged native defects, at one k-point, corrected for their size, and set against HSE06's band edges", "program": "VASP 6.6.1, with our DFT code for the band edges and the permittivity, and pydefect 0.10.1 for the correction", "known_error": "Where two crystals' limits differed by 0.75 eV or more, the one with the lower value had reached the higher measured carrier density in 26 of 26 p-type pairs, mostly against three oxides, and 36 of 47 n-type ones, and in wide gaps the limits can be too hopeful by 0.7 eV or more."}, "notes": ["The limits are from vacancies of Ba, Sr and O; interstitial Ba, Sr and O; the antisites O on Ba, O on Sr, Ba on O and Sr on O. Net charges are in brackets, with any spin. With its electrons paired, each is taken at its usual charges, or, if it has none, at growing charges of both signs, up to one that is too great for it, and beyond 4 only as far as its ions' full charges lead. Unpaired electrons are tried where one of those states has a level for them. A listed state needn't be the defect's stable one anywhere in the gap, and at a high charge may include carriers that the host traps beside it. The supercell has 48 atoms, and its images lie 9.8 Å apart. There, at one mean-value k-point, away from Γ, VASP relaxed 80 defect structures with PBEsol, and then, with r²SCAN, each defect's best at each charge that it held. A relaxation stops, often at its first step in the second functional, once it is predicted to gain under 4 meV more in the first or 8 meV in the second, and that gain is counted. One that runs out of steps may have up to 50 meV left. The size correction (after Kumagai and Oba) uses a static permittivity of 23 to 25 by axis.", "A limit is the Fermi level at which the first of these native defects costs nothing, and says nothing of whether a dopant dissolves or is shallow.", "The remaining notes are on the crystal's structure and ground state.", "The gap in r²SCAN is typically 20 to 30% too narrow, by our tests."], "caution": "Some of these results are doubtful; see the notes after them.", "structure": {"cell": {"a": 7.45, "b": 10.521, "c": 3.715}, "sites": [["Ba", "2a", 0, 0, 0], ["Sr", "2b", 0.5, 0, 0], ["Sr", "4f", 0.25, 0.25, 0.5], ["O", "4h", 0.261, 0, 0.5], ["O", "4i", 0, 0.255, 0]], "relaxed_in": "r²SCAN", "starting_structure": "a calculated one from the Alexandria database"}, "values": {"host_band_gap_eV": 4.17, "p_type_limit_above_valence_band_eV": 0.3, "n_type_limit_below_conduction_band_eV": -0.19, "growth_for_these_limits": "the best for each doping", "are_only_lower_bounds": true}, "ground_state": {"method": "r²SCAN", "program": "our DFT code", "energy_above_hull_meV_per_atom": 26, "magnetic_order": "none"}, "notes_on_the_results": {"notes": ["Aligned by the mean electrostatic potential, HSE06's valence-band top lies 0.75 eV below r²SCAN's, and its conduction-band bottom 0.30 eV above r²SCAN's, whose gap is 3.12 eV with the supercell's settings. The chemical potentials are bounded by the crystal's competing phases, calculated in our DFT code with r²SCAN at 0 K, and by O₂ at 1000 K and 1 bar, with free energies from CODATA and the NIST-JANAF tables. Any lower form of its own formula is ignored. These energies put the crystal 26 meV per atom above its competing phases of other formulas, which is within the functional's error, so it is taken as level with them, which narrows the chemical potentials' range or fixes them.", "p-type limit: 0.30 eV, counted from the valence-band top into the gap. With the Fermi level there, the O vacancy (2+) costs nothing. This is with chemical potentials, counted from the elements at 0 K, of −4.42 eV for Ba, −4.85 eV for Sr and −1.10 eV for O, in equilibrium with O₂ gas at 1000 K and 1 bar, solid BaO from the Materials Project and solid SrO from the Materials Project.", "In that growth, with the Fermi level at the valence-band top, the formation energies, in the order in which the donors would pin it, are −0.61 eV for the O vacancy (2+), 2.63 eV for Sr on O (4+), 2.80 eV for Ba on O (4+), 2.54 eV for interstitial Sr (2+), 4.64 eV for Sr on O (3+, spin 1/2), 4.69 eV for Ba on O (3+, spin 1/2), 1.82 eV for the O vacancy (+, spin 1/2), 3.74 eV for interstitial Ba (2+), 7.80 eV for Sr on O (2+), 8.77 eV for Ba on O (2+) and 7.28 eV for interstitial Ba (+, spin 1/2). For a lower form of Ba on O (2+) there is only a rough estimate from PBEsol, by which it would pin the Fermi level later. Around the O vacancy (2+), its 4 nearest Sr (at first 2.57 to 2.63 Å away) move about 0.2 Å outwards, and its 2 nearest Ba (at first 2.69 Å away) move about 0.1 Å outwards.", "n-type limit: −0.19 eV, counted from the conduction-band bottom into the gap, and so inside the band. Only with the Fermi level there would the Sr vacancy (2−) cost nothing. In a gap this wide, the error in that edge leaves it open whether n-type doping is hindered. This is with chemical potentials, counted from the elements at 0 K, of −0.06 eV for Ba, −0.49 eV for Sr and −5.46 eV for O, in equilibrium with solid BaO from the Materials Project, solid SrO from the Materials Project and solid Ba₂O from our own calculations. The limit depends on how stable solid Ba₂O really is, for which only a predicted structure was used.", "In that growth, with the Fermi level at the conduction-band bottom, the formation energies, in the order in which the acceptors would pin it, are 0.37 eV for the Sr vacancy (2−), 0.59 eV for the Ba vacancy (2−), 3.39 eV for O on Sr (4−), 4.00 eV for O on Ba (4−), 2.51 eV for interstitial O (2−), 4.77 eV for O on Sr (3−, spin 1/2), 5.10 eV for O on Ba (3−, spin 1/2), 10.63 eV for Sr on O (4−), 5.73 eV for O on Sr (2−), 5.98 eV for O on Ba (2−), 9.62 eV for Sr on O (3−, spin 1/2), 3.63 eV for the Sr vacancy (−, spin 1/2), 7.67 eV for Ba on O (2−), 4.31 eV for interstitial O (−, spin 1/2), 8.92 eV for Sr on O (2−), 7.69 eV for Ba on O (−, spin 1/2), 8.81 eV for Sr on O (−, spin 1/2), 8.89 eV for O on Sr (−, spin 1/2) and 9.88 eV for O on Ba (−, spin 1/2). Where a defect costs more at a greater charge, by these energies it never takes that charge with the Fermi level in the gap. Around the Sr vacancy (2−), its 6 nearest O (at first 2.63 Å away) move about 0.25 Å outwards.", "HSE06 often falls short in a gap this wide. DD-RSH-CAM, a hybrid whose exact exchange follows the crystal's screening in r²SCAN, puts the band edges 5.6 eV apart, by our DFT code and without spin–orbit coupling. In oxides that is often 0.5 eV or more too wide. With its edges in place of HSE06's, the same defects would give a p-type limit of 1.30 eV and an n-type limit of 0.29 eV. In our tests on four oxides and nitrides, published n-type limits lay within about 0.2 eV of DD-RSH-CAM's, and three p-type ones between the two hybrids'.", "O on Ba (2+), O on Ba (+), O on Sr (2+), O on Sr (+) and the Ba vacancy (−) are left out, since each doesn't hold that charge here, and takes electrons from the valence band or from distant atoms. Ba on O (4−) and Ba on O (3−) are left out, since each doesn't hold that charge here, and gives electrons to the conduction band or to distant atoms. Whether a defect holds a charge was tested only in PBEsol or r²SCAN, so a state that is left out might be held with the Fermi level between r²SCAN's band edge and HSE06's. Both limits lie beyond r²SCAN's own band edges, so such a state could pin the Fermi level sooner. A hole or an electron in a wide orbital that is made of a band's own states is taken to move with that band's edge from r²SCAN to HSE06. The formation energies above include that change, which is 0.75 eV for O on Ba (−, spin 1/2).", "A self-trapped hole in the perfect crystal, which isn't counted here, costs nothing with the Fermi level 0.40 eV above the valence-band top, so by this method it pins the Fermi level there first.", "The remaining notes are on the crystal's structure and ground state.", "Learned potentials relaxed some other structures of this formula and put them higher, and DFT didn't calculate them, so one may still be lower."]}, "run_times": {"this_property": ["Our DFT code, r²SCAN single point (8 atoms, 54 k-points): 6 s on 4 vCPUs (AMD EPYC).", "Our DFT code, HSE06 single point with band energies (8 atoms, 45 k-points, bands at 3 k-points): 23 s on 16 vCPUs (AMD EPYC).", "Our DFT code, r²SCAN single point with band energies (8 atoms, 128 k-points, bands at 4 k-points): 5 s on 4 vCPUs (AMD EPYC).", "Our DFT code, r²SCAN DFPT Γ-point phonons, permittivity and Born charges with their ground state (8 atoms, 54 k-points, further k-points of its own for the field's response): 15 s on 16 vCPUs (AMD EPYC).", "pydefect, finite-size charge corrections, 110 runs: 1 to 3 s each on 4 vCPUs (AMD EPYC), summing to 3.9 min.", "Our DFT code, r²SCAN DFPT permittivity and Born charges with their ground state (8 atoms, 54 k-points, further k-points of its own for the field's response): 22 s on 4 vCPUs (AMD EPYC).", "Our DFT code, RPA@r²SCAN dielectric matrix at one q-point with its ground state (8 atoms, 9 k-points, 1,307 empty bands, 150 eV screening cutoff): 12 s on 16 vCPUs (AMD EPYC).", "Our DFT code, DD-RSH-CAM single point (8 atoms, 45 k-points): 17 s on 16 vCPUs (AMD EPYC).", "Our DFT code, DD-RSH-CAM's screened stand-in single point with band energies (8 atoms, 45 k-points, bands at 3 k-points): 26 s on 16 vCPUs (AMD EPYC).", "Its runs, timed or not, include those on the perfect crystal, and any on an element, but not those behind its hull of competing phases."]}}